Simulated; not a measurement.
{"formula": "HgGaSbTe", "space_group": "R3m", "property": "lattice thermal conductivity", "of": {"temperature_K": 600}, "method": {"name": "the phonons' Boltzmann equation with three-phonon, four-phonon and isotope scattering but none by electrons, and wave-like tunnelling between branches, on forces from r²SCAN+rVV10", "program": "The DFT code, phono3py 4.13 and FourPhonon 1.3, with our own scripts for the force constants", "known_error": "In our tests near 300 K, some in PBEsol, crystals that were too anharmonic for this method or had imaginary modes came out at 0.3 to 4 times the measured value."}, "notes": ["The crystal is taken as perfectly ordered, and any mixing of its elements on one kind of site, as in a solid solution, would usually lower the conductivity, and greatly if their masses differ widely.", "The supercells' electrons are smeared by 0.2 eV, which weakens any anomaly that comes from the Fermi surface.", "Wavevectors q are in the reciprocal axes of the conventional cell.", "The values leave out spin–orbit coupling."], "caution": "Some of these results are doubtful; see the notes after them.", "structure": {"cell": {"a": 4.422, "c": 22.21}, "sites": [["Hg", "3a", 0, 0, 0], ["Ga", "3a", 0, 0, 0.4921], ["Sb", "3a", 0, 0, 0.1227], ["Te", "3a", 0, 0, 0.611]], "relaxed_in": "r²SCAN+rVV10", "starting_structure": "a calculated one, made by putting other elements into a structure from the Materials Project or the Crystallography Open Database and relaxing it with the learned potential PET-OMat"}, "values": {"conductivity_W_per_m_K": null}, "ground_state": {"method": "r²SCAN+rVV10", "program": "dft", "energy_above_hull_meV_per_atom": 29, "magnetic_order": "none"}, "notes_on_the_results": {"notes": ["The conductivity isn't settled, since at 600 K the calculated widths of its phonons are on average 10.9% of their frequencies, and we trust this perturbation theory only up to 8%. Without four-phonon scattering, whose calculated rates are unsure once they are so high, the mean width would be 6.9%. The fitted force constants give no imaginary phonon.", "The solution itself came to 0.80 W/(m K), as a mean over directions. That and the figures below may be far off, and count as no values. In our tests, crystals that were too anharmonic mostly came out at 0.4 to 0.9 times their measured conductivities, but CuI at 4 times. The force constants were fitted to the forces in 150 randomly displaced supercells, without the long-range forces of Born charges, which need a gap.", "By direction, the solution came to 0.94 W/(m K) in the plane of a and b, and 0.53 along c.", "In r²SCAN+rVV10 the crystal has no gap, or one of under 0.1 eV. Heat that electrons carry, which is most of a good metal's, is left out, and so is their scattering of phonons. In our test, InAs, InSb and black phosphorus, whose calculated gaps are under 0.1 eV, came within 13% of their measured conductivities. Cu, TiC and θ-TaN came within 15% of the lattice's part in published calculations that have that scattering, but W was 4 times as high. Al was about 2 to 3.5 times as high as published even without it. TiN, HfN, TaC and NbC, which were checked for their high values, were 4 to 9 times as high as published lattice parts.", "The heat capacity is 1.31 MJ/(m³ K). In displacements as large as classical thermal motion's, the cubic forces are 30% of the harmonic ones. The strongest bonds set that figure, which says little of a loosely held atom. Over all the modes, most of which carry little heat, the phonons' widths are on average 10.9% of their frequencies, and would be 6.9% without four-phonon scattering. Four-phonon collisions make 44% of the scattering of those that carry the heat.", "Half of the heat is carried by phonons below 47 cm⁻¹, and nine tenths below 81, in a spectrum that reaches 214 and whose widest gap runs from 164 to 183. Half is carried by free paths of over 5.6 nm, in modes that hold 3.6% of the heat capacity. Half is carried by phonons that are faster than 1.6 km/s, and half by those that live longer than 3.2 ps. These medians follow whichever modes still carry the heat, so more scattering can raise them.", "By frequency, in steps of 20 cm⁻¹ from zero, the shares of the heat are 21, 19, 31, 19, 4 and 2%, with 4% above 120. By branch, counted from the lowest at each wavevector, the first 6 carry 9, 16, 16, 31, 22 and 2%, and the other 6 together 4%.", "These are the 8 modes with the largest shares of the heat on this mesh of 3,249 wavevectors, each with its number of equivalent wavevectors, its frequency, speed and lifetime, and their joint share: branch 1 at q = (1/19, 0, 0), ×6, 8 cm⁻¹, 1.8 km/s, 68 ps, 3.1%; branch 2 at q = (1/19, 0, 0), ×6, 8 cm⁻¹, 1.6 km/s, 77 ps, 3.0%; branch 3 at q = (1/19, 0, 0), ×6, 15 cm⁻¹, 2.9 km/s, 22 ps, 2.7%; branch 3 at q = (0, 0, 1/3), ×2, 18 cm⁻¹, 3.6 km/s, 17 ps, 1.4%; branch 2 at q = (1/19, 1/19, 0), ×6, 15 cm⁻¹, 1.7 km/s, 29 ps, 1.0%; branch 3 at q = (1/19, 0, 1/3), ×6, 22 cm⁻¹, 3.0 km/s, 7.3 ps, 1.0%; branch 2 at q = (2/19, 0, 0), ×6, 15 cm⁻¹, 1.7 km/s, 29 ps, 0.9%; branch 2 at q = (0, 1/19, 1/3), ×6, 12 cm⁻¹, 1.6 km/s, 22 ps, 0.8%. The modes nearest Γ also stand for the longer waves that the mesh misses, so their shares, and those of the lowest frequencies, depend on the mesh. The four-phonon rates are sampled at random, so the lifetime and share of a mode that is scattered mostly that way can be far off.", "It would be 82% higher without four-phonon scattering, the same with one isotope of each element, and 1% lower by relaxation times, which treat every collision as resisting the flow. Tunnelling between modes gives 14% of it, or 0.11 W/(m K), which is left out of the shares of the heat above. Our own correction for the longest sound waves, which phono3py's mesh samples poorly, gives 6% of the conductivity. In grains of 100 nm, whose walls scatter every phonon, it is 0.72 W/(m K), or 90% as much. Of the heat in those grains, tunnelling aside, half is carried below 50 cm⁻¹ and nine tenths below 83, and the lowest three branches carry 36%. With the bulk crystal's tunnelling, the conductivity within such a grain is 0.84 W/(m K) along a, 0.84 along b and 0.46 along c. Tunnelling isn't calculated again for the mean values without four-phonon scattering, with one isotope of each element and in grains, but is held at 0.11 W/(m K).", "By the fitted force constants, the lowest optical mode at Γ is 24 cm⁻¹, moving the atoms mostly perpendicular to c, with 39% of its kinetic energy on Sb, 32% on Hg and 23% on Ga; and the lowest mode of the waves that double the cell, at q = (0, 1/2, 1), is 12 cm⁻¹, moving the atoms mostly perpendicular to c, with 76% of its kinetic energy on Hg and 24% on Te. Under 40 cm⁻¹ the fit can be off by tens of cm⁻¹, and can hide a weak instability.", "At 600 K its phonons are strongly damped. Heat then also shifts their frequencies, which is left out, and can change the value by a third or more.", "A separate calculation of its harmonic spectrum, by frozen waves, found no imaginary mode at its own wavevectors.", "The remaining notes are on the crystal's structure and ground state.", "The ground state's bands, in r²SCAN+rVV10, touch or overlap only slightly, and that functional can close a real gap."]}, "run_times": {"this_property": ["Drawing of randomly displaced supercells: 1 s on 4 vCPUs (AMD EPYC).", "r²SCAN+rVV10 single point, 154 runs: from 8 s (16 atoms, 3×3×3 k-mesh) to 58 s (24 atoms, 36 k-points) on 16 vCPUs, summing to 60 min.", "phono3py and FourPhonon, phonon Boltzmann transport with three-phonon scattering and randomly sampled four-phonon processes, after a fit of force constants to given forces (4 atoms, 3,249 three-phonon q-points): 2.7 min on 16 vCPUs (AMD EPYC).", "Together these used 17 vCPU-hours."]}}